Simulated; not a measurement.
{"formula": "Ga7AlP8", "space_group": "F-43m", "property": "Seebeck coefficient against doping and temperature", "of": {"carriers": "holes"}, "method": {"name": "Boltzmann equation at a constant relaxation time, on HSE06's bands with spin–orbit coupling, as our own script fitted them to its levels and r²SCAN's", "program": "The DFT code and BoltzTraP2 26.3.1"}, "notes": ["BoltzTraP2 interpolated the bands from 120 k-points that symmetry leaves distinct, and misses further points near the edges by about 2 meV.", "Each mass is that of one parabolic band with as many holes and the same conductivity or Seebeck coefficient.", "While one sign of carrier conducts, the coefficient depends on how the relaxation time changes with energy, and not on its length. The second set of values has scattering in proportion to the density of states, which in doped crystals missed measurements by more, nearly always falling short, and sometimes had the wrong sign.", "The highest power factor is sought among the dopings of 10¹⁷ to 10²¹ per cm³ that give the coefficient the carriers' own sign, and leave the Fermi level within 0.5 eV of the gap.", "Doping only moves the Fermi level in the static crystal's bands, which is crude at 10²¹ per cm³. Phonon drag and polarons are left out, and whether the crystal can be so doped or so heated isn't calculated.", "The remaining notes are on the crystal's structure and ground state.", "The gap in r²SCAN is typically 20 to 30% too narrow, by our tests."], "caution": "Some of these results are doubtful; see the notes after them.", "values": {"net_doping_per_cm3": [1e+18, 1e+19, 1e+20, 1e+21], "seebeck_coefficient_microvolt_per_K": {"300 K": [514, 321, 154, 45], "600 K": [626, 428, 239, 85], "900 K": [682, 484, 290, 116]}, "seebeck_coefficient_with_scattering_by_density_of_states_microvolt_per_K": {"300 K": [426, 238, 99, 28], "600 K": [551, 355, 178, 55], "900 K": [617, 420, 231, 78]}, "conductivity_over_relaxation_time_1e18_per_ohm_m_s": {"300 K": [0.057, 0.56, 5.6, 57], "600 K": [0.057, 0.57, 5.7, 57], "900 K": [0.056, 0.56, 5.6, 55]}, "fermi_level_below_the_valence_band_top_eV": {"300 K": [-0.08, -0.02, 0.06, 0.27], "600 K": [-0.23, -0.11, 0.03, 0.26], "900 K": [-0.4, -0.22, -0.03, 0.24]}, "conductivity_mass_in_electron_masses": {"300 K": [0.5, 0.5, 0.5, 0.49], "600 K": [0.5, 0.5, 0.5, 0.5], "900 K": [0.5, 0.5, 0.5, 0.51]}, "seebeck_mass_in_electron_masses": {"300 K": [1.2, 1.2, 1.4, 1.5], "600 K": [1.4, 1.4, 1.4, 1.5], "900 K": [1.4, 1.4, 1.5, 1.4]}, "highest_power_factor_over_relaxation_time_1e10_W_per_m_K2_s": {"300 K": 15, "600 K": 44, "900 K": 77}, "doping_at_that_power_factor_per_cm3": {"300 K": 3e+20, "600 K": 5e+20, "900 K": 7e+20}, "seebeck_coefficient_at_that_power_factor_microvolt_per_K": {"300 K": 102, "600 K": 124, "900 K": 142}, "gap_of_these_bands_eV": 2.23}, "structure": {"cell": {"a": 10.912}, "sites": [["Ga", "4a", 0, 0, 0], ["Ga", "24g", 0.0001, 0.25, 0.25], ["Al", "4b", 0.5, 0.5, 0.5], ["P", "16e", 0.375, 0.375, 0.375], ["P", "16e", 0.875, 0.875, 0.875]], "relaxed_in": "r²SCAN", "starting_structure": "an ordered model of a disordered alloy, made by putting other elements into a structure from the Materials Project or the Crystallography Open Database and relaxing it with the learned potential PET-OMat"}, "ground_state": {"method": "r²SCAN", "program": "dft", "energy_above_hull_meV_per_atom": 2, "magnetic_order": "none"}, "notes_on_the_results": {"notes": ["The bands are r²SCAN's, corrected by a fit to HSE06's own levels at 33 k-points. Near the edges the fit misses a point that is left out of it by about 3 meV, on average.", "The bands have a gap of 2.23 eV, against a gap of 1.83 eV in r²SCAN with spin–orbit coupling.", "Within 0.3 eV of their top, the valence bands have maxima at Γ (one valley, shared by 2 bands) and at Γ (one valley, 0.09 eV lower)."], "on_the_method": {"known_error": "In our only tests with gaps over 1 eV in r²SCAN, on three oxides and TiCoSb, whose gaps reach 2.2 eV, it fell short of all 14 measured coefficients, typically by a third."}}, "run_times": {"this_property": ["r²SCAN+SOC single point with band energies, 5 runs (16 atoms, 3×3×3 k-mesh): from 10 s (bands at 4 k-points) to 59 s (bands at 69 k-points) on 16 vCPUs (AMD EPYC), summing to 2.4 min.", "r²SCAN+SOC single point with band energies (16 atoms, 3×3×3 k-mesh, bands at 3 k-points): 28 s on 4 vCPUs (AMD EPYC).", "Gaussian-process model of a hybrid's correction to the bands, 3 runs: 2 s each on 4 vCPUs (AMD EPYC), summing to 6 s.", "HSE06+SOC single point with band energies, 2 runs (16 atoms, 16 k-points, light settings): 5.8 min (bands at 18 k-points) and 6.0 min (bands at 12 k-points) on 16 vCPUs (AMD EPYC).", "BoltzTraP2, band interpolation and Boltzmann transport (16 atoms, 36 bands, 120 irreducible k-points): 10 s on 4 vCPUs (AMD EPYC).", "BoltzTraP2, band interpolation and search for valleys (16 atoms, 36 bands, 120 irreducible k-points): 13 s on 4 vCPUs (AMD EPYC).", "Together these used 3.9 vCPU-hours."]}}